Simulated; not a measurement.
{"material": "rutile TiO₂ with 1 Zr for Ti in 8 formula units, as a (001) film at −2% biaxial strain", "wanted": "its permittivity, soft modes and gap, as a capacitor's dielectric", "series": ["rutile TiO₂ with 1 Zr for Ti in 8 formula units, as a (hkl) film at −2% biaxial strain: the film's plane changes", "rutile TiO₂ with 1 Zr for Ti in 8 formula units, as a (001) film under biaxial strain: the strain changes", "rutile TiO₂ with 1 M for Ti in 8 formula units, as a (001) film at −2% biaxial strain: M changes"], "method": "Plane-wave PAW DFT in VASP 6.6.1 (a patched build, r10 and r13), at 0 K and without spin, in a neutral periodic cell, Ti₇ZrO₁₆. It has a cutoff of 600 eV, mostly the GW potentials, a correction for Pulay stress, and 16 k-points, moved a quarter of a step off Γ. The learned potential PET-MAD searched for distortions from 33 shaken starts, and PBEsol relaxed its lowest minimum. Each functional relaxed the atoms and the lattice itself, and went on downhill wherever a vibration at Γ was unstable, alone or with a strain, whose stiffness was taken from the learned potential. So only distortions with this cell's period were tried. The film is a bulk cell with no surfaces, which can stretch and shear out of its plane. Its strain is counted from the stress-free cell's lattice in the same functional, with the shear that its dopants' order gives it, and is positive in tension. Force constants are by central differences: along all 69 directions in PBEsol, and along the soft and polar ones (12 in r²SCAN+rVV10 and 15 in the LDA) in the others, with PBEsol's between the rest. Optical permittivities and Born charges are by perturbation theory, which VASP doesn't have for meta-GGAs. So each permittivity that is labelled r²SCAN+rVV10 has that functional's structure and forces, but PBEsol's optical part and Born charges on that structure. For fields of 1 MV/cm, the atoms are relaxed at fixed strain under the field's forces on their zero-field Born charges, with the symmetry that the field leaves. Gaps are on a finer mesh through Γ. A hybrid's is for the r²SCAN+rVV10 structure, as PBEsol's gap there plus the hybrid's change from it on a coarse mesh. The dielectric-dependent hybrid is PBE0 with its share of exact exchange set to 1 over PBEsol's mean optical permittivity there. In PBEsol the force constants and the relaxations in a field have a real-space grid twice as fine as the structure's, since the force on Zr is sensitive to it.", "definitions": "Permittivities are relative and at fixed strain, for one domain with classical ions at 0 K, and have no part from moving walls, hopping defects or carriers. a, b and c are the conventional axes of the ideal rutile structure, as this cell deforms them. Where it shears them, values along a, b and c are along the three perpendicular directions that lie nearest to them. A mean is a third of the trace. A numerical range is for every force constant being 0.1 eV/Å² stiffer or softer, and a permittivity is given as over a value where a direction that carries a dipole is too flat to resolve. The permittivity between two fields is the change in electric displacement over the change in field, each applied to the relaxed cell. An axis's soft mode is the lowest transverse vibration that gives at least a tenth of the ions' permittivity along it, or else the one that gives most. Where several give about a tenth, a slight change in the forces can change which that is. Even with no strain, a film's plane can split equal vibrations, and so their share. A negative frequency is an imaginary one. A polar distortion is one that allows a polarisation which the ions on their ideal sites wouldn't, and may be only a dopant's off-centring. Shifts are from the nearest ideal sites, less the anions' mean shift. Their polarisation has no part from the electrons, and includes that of the atoms that move around a dopant or vacancy, which isn't ferroelectricity. Space groups hold within 0.012 Å, and coordinations are Hoppe's effective ones. A cell's framework is the bonds of the cations on Ti's sites, up to 1.3 times each one's mean length. The cell counts as its phase while it keeps most of the ideal framework's bonds, gains few others, and keeps roughly its shape, so it may be tilted, distorted, or rebuilt around a dopant.", "known_errors": ["Against measurements, where the first method is judged by marks that were set beforehand. In these checks alone, a cell with any polar distortion counts as having a 1/ε of 0, since none of the measured crystals is ferroelectric.", "1/ε of rutile, anatase, SnO₂ and GeO₂ at room temperature, in r²SCAN+rVV10, PBEsol and the LDA: 7 values are off by a mean 27%, 31% and 21%, or with signs −23%, −31% and −19% (mark 20%). That misses.", "1/ε of rutile, titanates and BaZrO₃ under 50 K, in r²SCAN+rVV10, PBEsol and the LDA: 6 values are off by a mean 32%, 49% and 31%, or with signs −27%, −49% and −2.7% (mark 20%). That misses.", "1/ε between undoped oxides or their axes, in r²SCAN+rVV10, PBEsol and the LDA: 20 changes are off by 23%, 24% and 26% of their mean size (mark 50%); the sign is right in 20, 20 and 20 of 20 (mark 80%). That passes. Scored again afterwards, with each polar cell's own permittivity: 20 changes are off by 24%, 26% and 26% of their mean size; the sign is right in 20, 19 and 20 of 20.", "1/ε with doping or alloying, in rutile, perovskites and MgO, where Al in rutile has only a sign, in r²SCAN+rVV10, PBEsol and the LDA: 7 changes are off by 132%, 122% and 136% of their mean size (mark 50%); the sign is right in 8, 5 and 7 of 10 (mark 80%). That misses. Scored again afterwards, with each polar cell's own permittivity: 7 changes are off by 62%, 72% and 63% of their mean size; the sign is right in 8, 6 and 7 of 10.", "Anatase's soft mode under strain, with no measurement on strained rutile, in r²SCAN+rVV10, PBEsol and the LDA: 3 changes are off by 113%, 121% and 62% of their mean size (mark 50%); the sign is right in 3, 3 and 3 of 3 (mark 100%). That misses.", "SrTiO₃'s permittivity between ±1 MV/cm at room temperature, from a fit that is probably extrapolated, and which of two directions in rutile a field lowers more, in r²SCAN+rVV10, PBEsol and the LDA: 1 value is off by 39%, 54% and 17%, or with signs 39%, 54% and 17% (mark 30%); the sign is right in 1, 1 and 1 of 1 (mark 100%). That misses.", "Undoped oxides' soft modes at room temperature, in r²SCAN+rVV10, PBEsol and the LDA: 11 values are off by a mean 17%, 27% and 15%, or with signs −14%, −27% and −9% (mark 15%). That misses.", "Lattice constants from rutile to RuO₂, IrO₂ and SnO₂, in r²SCAN+rVV10, PBEsol and the LDA: 6 changes are off by 10%, 17% and 16% of their mean size (mark 20%); the sign is right in 6, 6 and 6 of 6 (mark 100%). That passes.", "Undoped oxides' lattice constants at room temperature, in r²SCAN+rVV10, PBEsol and the LDA: 12 values are off by a mean 0.2%, 0.3% and 1.2%, or with signs −0.2%, −0.3% and −1.2% (mark 0.5%). That passes.", "Undoped oxides' optical permittivity, which for the first method is PBEsol's on its structure, in r²SCAN+rVV10, PBEsol and the LDA: 7 values are off by a mean 15%, 16% and 15%, or with signs 15%, 16% and 15% (mark 10%). That misses.", "Undoped oxides' gaps, mostly optical ones, in HSE06, the dielectric-dependent hybrid, r²SCAN+rVV10, PBEsol and the LDA: 18 values are off by a mean 8%, 6%, 29%, 42% and 40%, or with signs −2.6%, 3.0%, −29%, −42% and −40% (mark 10%); 11 changes are off by 38%, 20%, 38%, 48% and 43% of their mean size (mark 50%); the sign is right in 10, 11, 10, 9 and 10 of 11 (mark 80%). That passes.", "Undoped rutile TiO₂ is much too soft here. Its permittivity in r²SCAN+rVV10 is about 270 along a and 440 along c, against a measured 90 and 167 at room temperature, and 115 and 251 at 4 K (Samara and Peercy). So it probably turns polar too readily with strain or dopants. In PBEsol even the stress-free crystal distorts, by its vibration at (½, ½, ¼), which the real one doesn't.", "A ferroelectric cell's permittivity is that of one frozen domain. So a dopant or strain that makes it more polar can lower it here, and yet raise it at room temperature, by bringing the Curie point nearer. No such permittivity has a check against measurements.", "A finer k-mesh moved a soft mode's force constant by up to 0.1 eV/Å² in rutile, anatase and SrTiO₃, which is about 3% of a permittivity of 100, and 30% of one of 1,000. Equivalent axes can differ by as much. Four cases were repeated whole on finer meshes, which moved their gaps by under 1%.", "In the first 63 repeats in Quantum ESPRESSO, with other potentials, PBEsol's 1/ε differed by a median 3%. Soft crystals differed more: KTaO₃'s permittivity was about 330 here and 2,500 there, and BaO's 109 and 75.", "A doped cell is one arrangement, and not an average over them. So the arrangement, and the cell's shape, can decide the sign of a change, and of a trend with the share.", "The learned potential slightly favours polar forms. Of the first 135 cells that were searched again from another seed, two ended lower, by 1 and 4 meV per formula unit. "], "doubts": ["Some of these results are doubtful; see the notes after them."], "static_permittivity_normal_to_the_film": {"r²SCAN+rVV10": 305, "LDA": 221}, "static_permittivity_along_a_b_c": {"r²SCAN+rVV10": [181, 181, 305], "LDA": [170, 170, 221]}, "mean_static_permittivity": {"r²SCAN+rVV10": 222, "LDA": 187}, "principal_static_permittivities": {"r²SCAN+rVV10": [157, 180, 330], "LDA": [94.2, 183, 283]}, "optical_permittivity_along_a_b_c": {"LDA": [7.16, 7.16, 8.19]}, "normal to the film": {"static_permittivity's_numerical_range": {"r²SCAN+rVV10": [272, 352], "LDA": [205, 243]}, "permittivity_between_fields_of_±1_MV_per_cm": {"r²SCAN+rVV10": 227, "LDA": 189}, "polarisation_gained_in_each_field_uC_per_cm2": {"r²SCAN+rVV10": [19.97, 19.97], "LDA": [16.61, 16.61]}, "energy_stored_in_each_field_J_per_cm3": {"r²SCAN+rVV10": [8.61, 8.61], "LDA": [7.6, 7.6]}}, "soft_mode_along_a_b_c_per_cm": {"r²SCAN+rVV10": [18, 18, 54], "LDA": [50, 50, 81]}, "its_share_of_the_ions'_permittivity": {"r²SCAN+rVV10": [0.2, 0.2, 0.24], "LDA": [0.42, 0.42, 0.46]}, "gap_eV": {"r²SCAN+rVV10": 2.35, "LDA": 1.95, "HSE06": 3.56, "dielectric-dependent hybrid": 3.21}, "dielectric-dependent_hybrid's_share_of_exact_exchange": 0.134, "space_group": {"r²SCAN+rVV10": "C2/m", "PBEsol": "C2/m", "LDA": "C2, with a polar distortion"}, "a_b_c_A": {"r²SCAN+rVV10": [4.533, 4.533, 3.032], "LDA": [4.497, 4.497, 3.0]}, "angles_deg": {"r²SCAN+rVV10": [90.0, 90.0, 90.7], "LDA": [90.0, 90.0, 90.5]}, "volume_per_formula_unit_A3": {"r²SCAN+rVV10": 31.15, "LDA": 30.34}, "mean_polar_shift_of_Ti_along_a_b_c_A": {"r²SCAN+rVV10": [0.0, 0.0, 0.0], "LDA": [0.005, 0.005, 0.0]}, "polarisation_of_the_ions'_shifts_by_formal_charges_uC_per_cm2": {"r²SCAN+rVV10": 0.0, "LDA": 4.2}, "saddles_that_it_left": {"LDA": ["C2/m, with a vibration of 40i per cm, for a gain of 0.65 meV per formula unit"]}, "as_a_film": {"normal_along_a_b_c": [0.0, 0.0, 1.0], "mean_stress_in_the_plane_GPa": {"r²SCAN+rVV10": -7.8, "LDA": -7.5}, "energy_over_the_stress-free_cell_meV_per_formula_unit": {"r²SCAN+rVV10": 29.6, "LDA": 29.2}}, "what_explains_them_in_r²SCAN+rVV10": {"by_element": {"Ti": {"mean_bond_A": 1.944, "shortest_bond_A": 1.88, "coordination": 5.9, "largest_shift_A": 0.11}, "Zr": {"mean_bond_A": 2.057, "shortest_bond_A": 2.022, "coordination": 6.0, "largest_shift_A": 0.0}, "O": {"largest_shift_A": 0.13}}, "framework's_bonds": {"ideal": 48, "lost": 0, "new": 0}, "valence_edge": {"over_the_mean_potential_at_the_oxygen_cores_eV": 122.76, "elements'_shares": {"O": 0.99}}, "conduction_edge": {"over_the_mean_potential_at_the_oxygen_cores_eV": 125.11, "elements'_shares": {"Ti": 0.95}}}, "changes": {"from": "rutile TiO₂ with 1 Zr for Ti in 8 formula units, as a (001) film at 0% biaxial strain", "1000 over the static permittivity normal to the film": {"r²SCAN+rVV10": -0.8, "LDA": 0.0, "methods_agree_on_the_sign": "too close to tell"}, "1000 over the mean static permittivity": {"r²SCAN+rVV10": -0.8, "LDA": -0.3, "methods_agree_on_the_sign": "too close to tell", "note": "In PBEsol this change is only an estimate, since a direction in this cell is too flat to resolve. With a force constant of 0.02 eV/Å² there, 1000 over that cell's permittivity is 3.6, but it could be from 0 to 4.8."}, "the permittivity between fields of ±1 MV/cm normal to the film": {"r²SCAN+rVV10": 14.0, "LDA": -13.0, "methods_agree_on_the_sign": "no"}, "the gap, in eV": {"r²SCAN+rVV10": 0.01, "LDA": 0.01, "HSE06": 0.03, "dielectric-dependent hybrid": -0.02, "methods_agree_on_the_sign": "too close to tell"}}, "r²SCAN+rVV10_structure": {"cell_A": [[4.507, 4.507, 0.0], [4.559, -4.559, -0.001], [-4.531, 0.025, -6.064]], "fractional_positions": {"Ti": "0.3796 0.8652 0.7591; 0.8704 0.3848 0.7409; 0.2513 0.2438 0.5026; 0.6250 0.1250 0.2500; 0.9987 0.0062 0.9974; 0.7515 0.7663 0.5031; 0.4985 0.4837 0.9969", "Zr": "0.1250 0.6250 0.2500", "O": "0.3739 0.1762 0.7477; 0.3739 0.5682 0.7478; 0.0589 0.7592 0.5197; 0.4608 0.7592 0.5197; 0.1249 0.3113 0.2498; 0.1251 0.9387 0.2502; 0.1911 0.4908 0.9803; 0.8761 0.0738 0.7523; 0.8761 0.6818 0.7522; 0.5523 0.2484 0.4957; 0.9434 0.2484 0.4957; 0.6248 0.4307 0.2496; 0.3066 0.0016 0.0043; 0.6977 0.0016 0.0043; 0.6252 0.8193 0.2504; 0.7892 0.4908 0.9803"}}, "notes_on_the_results": {"doubts": ["The cell has a polar distortion in the LDA but not in r²SCAN+rVV10 and PBEsol, so their static permittivities lie on opposite sides of a polar instability.", "In the LDA the cell is polar, so its permittivity may be a frozen ferroelectric's, and far from that at room temperature.", "In PBEsol a vibration is so flat that the space group, and the directions of any tilts or polarisation, aren't settled."]}, "run_times": ["a search with the learned potential PET-MAD, 2 runs (24 atoms): 91 to 137 s each on 16 vCPUs (AMD EPYC, Intel Xeon).", "PBEsol relaxation in VASP, 4 runs (24 atoms): 217 to 354 s each on 16 vCPUs (AMD EPYC).", "PBEsol forces on displaced atoms in VASP, 16 runs (24 atoms): 766 to 2,038 s each on 16 vCPUs (AMD EPYC, Intel Xeon).", "r²SCAN+rVV10 relaxation in VASP, 2 runs (24 atoms): 949 to 1,041 s each on 16 vCPUs (AMD EPYC).", "PBEsol permittivity and Born charges by perturbation theory in VASP, 3 runs (24 atoms): 1,138 to 1,304 s each on 16 vCPUs (AMD EPYC).", "r²SCAN+rVV10 forces on displaced atoms in VASP, 8 runs (24 atoms): 425 to 947 s each on 16 vCPUs (AMD EPYC, Intel Xeon).", "r²SCAN+rVV10 relaxation under constant forces in VASP, 2 runs (24 atoms): 1,353 to 1,416 s each on 16 vCPUs (AMD EPYC).", "r²SCAN+rVV10 levels on a fine mesh in VASP (24 atoms): 587 s on 16 vCPUs (AMD EPYC).", "PBEsol relaxation under constant forces in VASP (24 atoms): 869 s on 16 vCPUs (Intel Xeon).", "PBEsol levels on a fine mesh in VASP, 3 runs (24 atoms): 282 to 451 s each on 16 vCPUs (AMD EPYC).", "LDA relaxation in VASP, 3 runs (24 atoms): 389 to 631 s each on 16 vCPUs (AMD EPYC).", "LDA forces on displaced atoms in VASP, 7 runs (24 atoms): 320 to 885 s each on 16 vCPUs (AMD EPYC).", "LDA permittivity and Born charges by perturbation theory in VASP (24 atoms): 798 s on 16 vCPUs (AMD EPYC).", "LDA relaxation under constant forces in VASP (24 atoms): 867 s on 16 vCPUs (AMD EPYC).", "LDA levels on a fine mesh in VASP (24 atoms): 354 s on 16 vCPUs (AMD EPYC).", "HSE06 single point in VASP, 2 runs (24 atoms): 681 to 707 s each on 32 vCPUs (AMD EPYC, Intel Xeon).", "dielectric-dependent hybrid single point in VASP (24 atoms): 418 s on 32 vCPUs (AMD EPYC)."]}